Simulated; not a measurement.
{"formula": "C24H38N2O4", "space_group": "P-1", "property": "Bader charges", "method": {"name": "r²SCAN+rVV10, with Bader's analysis of the density", "program": "our DFT code", "known_error": "In our tests on over 100 crystals, our DFT code's and VASP's mean charges of an element differed by 0.01 e in the median, and by about 0.3 e at most, in perchlorates, where our DFT code's match a calculation with all the electrons."}, "notes": ["Sites are numbered by element in the order of the structure's list, and are given only where an element's atoms differ by 0.05 e or more.", "A Bader charge is not an oxidation state: in a salt it's usually smaller, and in an alloy it also counts how the atoms share the space.", "Our own script averages the atoms' charges, and gives any maximum of the density on a bond between two like atoms of a non-metal or metalloid to those atoms.", "The remaining notes are on the crystal's structure and ground state.", "In a crystal of molecules, the gap in r²SCAN+rVV10 was typically 35 to 45% narrower than by G₀W₀ in our tests."], "structure": {"cell": {"a": 7.524, "b": 8.455, "c": 9.784, "alpha": 68.99, "beta": 85.61, "gamma": 74.7}, "sites": [["C", "2i", 0.0239, 0.0616, 0.4341], ["C", "2i", 0.0892, 0.879, 0.6919], ["C", "2i", 0.1836, 0.1197, 0.4344], ["C", "2i", 0.1733, 0.4463, 0.6883], ["C", "2i", 0.1654, 0.2969, 0.9612], ["C", "2i", 0.2417, 0.9405, 0.6904], ["C", "2i", 0.2306, 0.7836, 0.252], ["C", "2i", 0.2877, 0.0633, 0.5598], ["C", "2i", 0.2679, 0.3989, 0.8345], ["C", "2i", 0.3605, 0.8781, 0.8259], ["C", "2i", 0.3999, 0.4683, 0.3006], ["C", "2i", 0.4161, 0.6493, 0.2837], ["H", "2i", 0.0545, 0.7854, 0.7925], ["H", "2i", 0.0294, 0.5149, 0.6928], ["H", "2i", 0.0246, 0.3745, 0.9631], ["H", "2i", 0.1397, 0.75, 0.3445], ["H", "2i", 0.1764, 0.3287, 0.6646], ["H", "2i", 0.158, 0.1749, 0.9493], ["H", "2i", 0.1656, 0.7865, 0.1547], ["H", "2i", 0.2235, 0.2081, 0.3328], ["H", "2i", 0.235, 0.5335, 0.5979], ["H", "2i", 0.2354, 0.2623, 0.0655], ["H", "2i", 0.2473, 0.9137, 0.234], ["H", "2i", 0.2801, 0.5168, 0.8514], ["H", "2i", 0.3003, 0.4308, 0.3853], ["H", "2i", 0.3512, 0.4694, 0.1977], ["H", "2i", 0.4096, 0.108, 0.5613], ["H", "2i", 0.455, 0.1633, 0.8456], ["H", "2i", 0.478, 0.6464, 0.3825], ["H", "2i", 0.4722, 0.7276, 0.0625], ["H", "2i", 0.4698, 0.6316, 0.6683], ["O", "2i", 0.3431, 0.7408, 0.9282], ["O", "2i", 0.4713, 0.9658, 0.8281], ["N", "2i", 0.4606, 0.2874, 0.84]], "relaxed_in": "r²SCAN+rVV10", "starting_structure": "a measured one from the Crystallography Open Database"}, "values": {"mean_charges_e": {"C": 0.17, "H": 0.09, "O": -1.28, "N": -1.13}, "charges_of_unlike_sites_e": {"C1": -0.02, "C2": -0.04, "C3": -0.04, "C4": -0.03, "C5": -0.03, "C6": -0.04, "C7": -0.03, "C8": -0.05, "C9": 0.31, "C10": 1.74, "C11": -0.03, "C12": 0.33, "H1": 0.07, "H2": 0.02, "H3": 0.02, "H4": 0.02, "H5": 0.03, "H6": 0.02, "H7": 0.04, "H8": 0.05, "H9": 0.0, "H10": 0.04, "H11": 0.05, "H12": 0.07, "H13": 0.02, "H14": 0.04, "H15": 0.07, "H16": 0.51, "H17": 0.02, "H18": 0.53, "H19": 0.02}, "mean_basin_volumes_Å3": {"C": 9.3, "H": 6.3, "O": 17.8, "N": 10.1}}, "ground_state": {"method": "r²SCAN+rVV10", "program": "our DFT code", "energy_above_hull_meV_per_atom": 86, "magnetic_order": "none"}, "notes_on_the_results": {"notes": ["The remaining notes are on the crystal's structure and ground state.", "Its volume ends 8% smaller than in the measured structure from which it began. The calculation leaves out thermal and zero-point expansion."]}, "run_times": {"this_property": ["Our DFT code, r²SCAN+rVV10 single point with Bader charges (68 atoms, 80 k-points): 45 s on 16 vCPUs (Intel Xeon)."]}}